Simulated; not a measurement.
{"property": "charge levels of a point defect", "host": "bixbyite Y₂O₃", "formula": "Y2O3", "space_group": "Ia-3", "defect": "Zr on a site of Y", "symbol": "Zr_Y", "method": "The defects' values and the gaps are calculated by DFT, and not measured. The main ones are the hybrid HSE06's, with PBE0's and r²SCAN's beside them where those were obtained. The program is the DFT code, a plane-wave PAW code, at 420 eV, with one mean-value k-point in each supercell. In every functional the cell is held at r²SCAN's lattice, and the host's sites and the distances between them are r²SCAN's. At each charge r²SCAN relaxed many starts in the small cell (sites, bonds made or broken, spins and random moves), and the best of those in the main cell. HSE06 then relaxed the best few at the charges that might be stable, with further starts where a carrier might settle on one atom. PBE0, whose gap is wider, relaxed HSE06's lowest states again. Charged cells have Kumagai and Oba's correction (Phys. Rev. B 89, 195205), by our own code, with the static permittivity. Band edges are the perfect crystal's in the same functional, a hybrid's from a coarse mesh plus r²SCAN's change to a fine one, and they aren't shifted to the measured gap. As a check of the size, r²SCAN's lowest structures were relaxed again in the large cell. There is no spin–orbit coupling, dispersion term or vibrational energy. Each run's spin is collinear and fixed. Open shells with no net spin were tried only on dangling bonds in a covalent crystal, or where some moments had turned over by themselves. Holes on separate anions were mostly tried only with parallel spins, so their net spin is undecided.", "known_error": "Against 60 measured levels of pairs, most of them in Si and none a deep one in an oxide, this method's HSE06 missed by 0.09 eV on average and by at most 0.42, so close levels or spins may be in the wrong order, and 14 of the 60 came out metastable or at or beyond a band's edge. Against 18 measured binding energies HSE06 missed by 0.21 eV on average and by at most 0.74, nearly always binding too strongly. Other functionals' values weren't checked against measurements. Levels in wide-gap oxides and nitrides are probably less sure, since they move with the share of exact exchange. The large cell moved about 95% of r²SCAN's levels and bindings by 0.09 eV or less, though it tends to move a layered host's further. Searching 61 defects again, with three times the random moves, found a lower state in HSE06 for 5 of them, by 0.2 to 0.5 eV, and at 7 of 183 stable charges.", "definitions": "Each charge has the lowest sites, shape and spin that were found for it, so a level may join states on unlike sites. Levels are thermodynamic. Stable charges, structures and unlabelled values are HSE06's. A level at or just beyond an edge is of a localised state, and may lie inside the real gap, above all where HSE06's is too narrow. Another functional's values are for the same charges, from its own valence band, and may lie outside its own gap. They're left out where no such state was obtained in it, or its lowest isn't counted. A state isn't counted if a carrier has over 30% of its weight spread on the far half of the atoms, so shallow, hydrogen-like levels are missing, and such a donor or acceptor shows as charged across the gap. Nor is one in which the host breaks down at an extreme charge, by joining its anions with more holes than the parts bring or by further atoms leaving their sites, though most that have a milder charge's shape do count, as do most pairs with v_O at +2. Such states weren't searched in full. A state's energy is its cell's less the perfect cell's, with its electrons exchanged at the valence band's top and no reservoir for its atoms. Its nearest atoms are in Å from its middle. An atom's moment is the spin in its share of the cell, which can be a neighbour's dangling bond's. A small v is a vacancy.", "notes_with_values_in_HSE06_unless_they_name_another_method": ["Some of these results are doubtful; see the notes after them."], "band_gap_eV": {"HSE06": 5.66, "PBE0": 6.38, "r2SCAN": 4.68}, "stable_charges_in_HSE06": [1, 0, -1], "charge_transition_levels": [{"transition": "(+1/0)", "above_valence_band_eV": {"HSE06": 5.12, "PBE0": 5.52, "r2SCAN": 4.32, "r2SCAN_in_the_large_cell": 4.31}, "below_conduction_band_in_HSE06_eV": 0.54}, {"transition": "(0/-1)", "above_valence_band_eV": {"HSE06": 5.32, "PBE0": 5.71, "r2SCAN": 4.61, "r2SCAN_in_the_large_cell": 4.58}, "below_conduction_band_in_HSE06_eV": 0.34}], "states": [{"method": "HSE06", "charge": 1, "stable_for_fermi_levels_eV": [0.0, 5.12], "net_spin_μB": 0, "structure": "One Zr lies on a 6-fold site of Y, with 6 O at 2.10 to 2.20 Å.", "energy_eV": {"HSE06": -338.231}, "of_which_Kumagai_Oba_correction_eV": 0.118, "nearest_atoms": ["Zr 0.00 0.00 0.00", "O -0.69 -1.31 -1.49", "O -0.69 1.31 1.50", "O 1.55 0.96 -1.07", "O 1.55 -0.96 1.07", "O -1.19 1.40 -1.21", "O -1.19 -1.40 1.21"], "next_state_found": {"method": "HSE06", "higher_by_eV": {"HSE06": 0.05}, "net_spin_μB": 0, "structure": "One Zr lies on a 6-fold site of Y, with 6 O at 2.13 Å."}}, {"method": "HSE06", "charge": 0, "stable_for_fermi_levels_eV": [5.12, 5.32], "net_spin_μB": 1, "structure": "One Zr lies on a 6-fold site of Y, with 6 O at 2.17 to 2.25 Å. Its largest moments, in μB, are 0.47 on Zr.", "energy_eV": {"HSE06": -333.109}, "of_which_Kumagai_Oba_correction_eV": 0, "nearest_atoms": ["Zr 0.00 0.00 0.00", "O 1.15 -1.35 -1.25", "O -1.25 1.15 -1.35", "O -1.35 -1.25 1.15", "O 1.41 -0.90 1.50", "O 1.50 1.41 -0.90", "O -0.90 1.50 1.41"], "next_state_found": {"method": "HSE06", "higher_by_eV": {"HSE06": 0.07}, "net_spin_μB": 1, "structure": "One Zr lies on a 6-fold site of Y, with 6 O at 2.12 to 2.29 Å. Its largest moments, in μB, are 0.28 on Zr."}}, {"method": "HSE06", "charge": -1, "stable_for_fermi_levels_eV": [5.32, 5.66], "net_spin_μB": 0, "structure": "One Zr lies 0.41 Å from a 6-fold site of Y, with 6 O at 2.10 to 2.83 Å.", "energy_eV": {"HSE06": -327.791}, "of_which_Kumagai_Oba_correction_eV": 0.1, "nearest_atoms": ["Zr 0.00 0.00 0.00", "O 1.47 -1.37 0.60", "O -0.84 -1.37 -1.35", "O -1.44 1.11 1.09", "O 1.36 1.33 1.14", "O -1.00 1.37 -1.65", "O 1.96 1.05 -1.74"], "next_state_found": {"method": "HSE06", "higher_by_eV": {"HSE06": 0.11}, "net_spin_μB": 0, "structure": "One Zr lies 0.30 Å from a 6-fold site of Y, with 6 O at 2.14 to 2.34 Å."}}], "search": {"charges_tried": [-3, -2, -1, 0, 1], "r2SCAN_relaxations_in_the_small_cell": 285, "r2SCAN_relaxations_in_the_main_cell": 18, "HSE06_relaxations": 12}, "host_crystal": {"lattice": "relaxed in r²SCAN", "primitive_cell_Å": ["5.3046 5.3046 5.3046", "5.3046 -5.3046 -5.3046", "-5.3046 5.3046 -5.3046"], "atoms_Å": ["Y 0.0000 0.0000 0.0000", "Y 0.0000 5.3046 0.0000", "Y 0.0000 0.0000 -5.3046", "Y 5.3046 0.0000 0.0000", "Y -2.3069 5.3046 -2.6523", "Y 7.6115 0.0000 -2.6523", "Y 2.3069 0.0000 -2.6523", "Y 2.9977 5.3046 -2.6523", "Y 2.6523 2.9977 0.0000", "Y 2.6523 2.3069 -5.3046", "Y 7.9569 2.3069 0.0000", "Y -2.6523 2.9977 -5.3046", "Y 0.0000 2.6523 -7.6115", "Y 5.3046 2.6523 2.3069", "Y 5.3046 2.6523 -2.9977", "Y 0.0000 2.6523 -2.3069", "O 1.0434 1.4936 -3.9266", "O 4.2612 3.8110 -1.3780", "O -1.0434 3.8110 -3.9266", "O 6.3480 1.4936 -1.3780", "O 1.0434 9.1156 -1.3780", "O 4.2612 -3.8110 -3.9266", "O -1.0434 6.7981 -1.3780", "O 6.3480 -1.4936 -3.9266", "O 1.3780 6.3480 -3.8110", "O 3.9266 -1.0434 -1.4936", "O 1.3780 4.2612 -1.4936", "O 3.9266 1.0434 -3.8110", "O 3.9266 6.3480 3.8110", "O 1.3780 -1.0434 -9.1156", "O 3.9266 4.2612 1.4936", "O 1.3780 1.0434 -6.7981", "O 1.4936 6.6826 1.0434", "O 3.8110 -1.3780 -6.3480", "O 3.8110 6.6826 -1.0434", "O 1.4936 -1.3780 -4.2612", "O 3.8110 3.9266 -4.2612", "O 1.4936 1.3780 -1.0434", "O 1.4936 3.9266 -6.3480", "O 3.8110 1.3780 1.0434"], "static_permittivity_in_r2SCAN_xx_yy_zz": [12.8, 12.8, 12.8], "supercells": {"small": {"atoms": 80, "nearest_image_Å": 10.6}, "main": {"atoms": 160, "nearest_image_Å": 15, "matrix": [[-1, 1, 0], [0, -1, 1], [1, 2, 1]], "k_point": [-0.02, -0.23, -0.25]}, "large": {"atoms": 320, "nearest_image_Å": 18.4}}}, "notes_on_the_results": {"notes_with_values_in_HSE06_unless_they_name_another_method": ["As the cell gives it, Zr_Y would also take the charge -2 within 0.3 eV of the conduction band. That isn't counted, as those electrons may be the host's own, and so may those of any level as near to that band.", "In HSE06 the host traps a hole by itself, 0.13 eV from the band's edge, so a further one that a defect holds no more than 0.05 eV deeper isn't counted."]}, "run_times": ["search of many r²SCAN relaxations, four at a time, in the small cell, 5 runs (80 atoms): 1,005 to 1,925 s each on 16 vCPUs (AMD EPYC, Intel Xeon).", "r²SCAN relaxation, in the main cell, 19 runs: 56 to 272 s each on 8 vCPUs (AMD EPYC, Intel Xeon).", "HSE06 band edges, in the primitive cell (40 atoms): 18 s on 32 vCPUs (AMD EPYC).", "r²SCAN band edges, in the primitive cell, 2 runs (40 atoms): 7 to 10 s each on 32 vCPUs (AMD EPYC).", "HSE06 relaxation, in the main cell, 13 runs: 6 to 28 s each on one H100.", "r²SCAN relaxation, in the large cell, 6 runs: 5 to 13 s each on one H100.", "PBE0 relaxation, in the main cell, 6 runs: 6 to 10 s each on one H100.", "PBE0 band edges, in the primitive cell (40 atoms): 13 s on 32 vCPUs (AMD EPYC)."]}